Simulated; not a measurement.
{"formula": "Na2FeAtO6", "space_group": "P2_1/c", "property": "refractive index and optical absorption", "method": {"name": "r²SCAN+U by independent particles, moved to HSE06's gap, without excitons, local fields, phonons or spin–orbit coupling", "program": "dft", "known_error": "We have no test on magnets, and in our tests on 54 other crystals with direct gaps over 1.2 eV, it missed the refractive index measured below the gap by 3% on average."}, "notes": ["The onsets share the error of HSE06's gap. In our tests on 44 magnetic insulators of 3d metals, HSE06 missed the measured gap, mostly an edge of absorption, by 0.7 eV on average, and was usually too wide.", "The remaining notes are on the crystal's structure and ground state.", "Nearly all the compounds of At from which the hull is built are copies of like elements' compounds, so a missing competing phase is likelier than usual.", "Spin–orbit coupling, left out unless a result names it, is strong in At. In our r²SCAN tests it raised four astatides' formation energies by 0.2 eV per At atom, lowered KAtF₄'s by as much, and narrowed the astatides' gaps by up to 0.9 eV.", "In our tests on oxides, the gap in r²SCAN with a U missed measured ones by 0.5 eV on average, and was about as often too wide as too narrow.", "r²SCAN+U can choose the wrong magnetic order, or give one to a crystal that really has none."], "caution": "Some of these results are doubtful; see the notes after them.", "structure": {"cell": {"a": 5.448, "b": 5.519, "c": 9.468, "beta": 124.92}, "sites": [["Na", "4e", 0.239, 0.0415, 0.7485], ["Fe", "2a", 0, 0, 0], ["At", "2d", 0.5, 0, 0.5], ["O", "4e", 0.1586, 0.2072, 0.4551], ["O", "4e", 0.2504, 0.7052, 0.4538], ["O", "4e", 0.3387, 0.0248, 0.2498]], "relaxed_in": "r²SCAN+U (U = 2.5 eV on Fe)", "starting_structure": "a guess, made by putting other elements into another crystal's structure, with its cell estimated from like compounds, by learned potentials and a fit to DFT's volumes"}, "values": {"refractive_index_at_long_wavelengths": 2.54, "electronic_permittivity": 6.47, "refractive_index_at_589_nm": 3.33, "refractive_index_at_589_nm_by_polarisation": {"at 26° from a": 3.29, "nearly perpendicular to the ab plane": 3.34, "at 27° from b": 3.38}, "birefringence_at_long_wavelengths": 0.112, "birefringence_at_589_nm": 0.093, "abbe_number": null, "onset_of_direct_absorption_at_1_per_μm_eV": 1.77, "onset_above_band_gap_eV": 0.43, "onset_of_direct_absorption_at_10_per_μm_eV": 2.12, "direct_absorption_at_589_nm_per_μm": 9.1, "efficiency_of_an_ideal_solar_cell_0.5_μm_thick_by_direct_absorption_percent": 20.7}, "ground_state": {"method": "r²SCAN+U", "program": "dft", "energy_above_hull_meV_per_atom": 66, "magnetic_order": "antiferromagnetic"}, "notes_on_the_results": {"notes": ["Every transition is moved up by 0.68 eV, which makes the least direct gap 1.34 eV, as in HSE06. That is also its band gap.", "The transition across r²SCAN+U's least direct gap is forbidden or nearly so: its Kane energy 2|p|²/m is under 0.01 eV. The first transition at that point whose mean Kane energy is 1 eV or more lies 2.73 eV higher.", "Direct absorption that is under 1 per μm, but can still matter in a thick piece, begins at the least direct gap of 1.34 eV.", "Some polarisation reaches 1 per μm at 1.75 eV, and at 1.92 eV all of them do, a spread of 0.17 eV. The first polarisation lies at 32° from b and the last at 30° from c, 85° apart.", "Up to 8 eV, the mean ε₂, smoothed by 0.1 eV, has peaks of 9.7 at 2.7 eV and 4.4 at 3.9 eV.", "Light of 589 nm lies above the direct gap, so the index there is the real part of a complex one, which we haven't tested and which can change fast with the wavelength. The mean index rises by 0.2731 from 656 to 486 nm, for an Abbe number of 8.5, which doesn't count, since the crystal absorbs at or near those wavelengths.", "Sunlight (AM1.5G) offers 35.1 mA/cm² above the band gap of 1.34 eV, of which a film 500 nm thick on a mirror, with no reflection at its front, absorbs 21.8. With only the radiative loss of a perfect absorber with that gap, a film's efficiency would be 20.7%. That is as uncertain as the absorption near the edge.", "The shift exceeds the gap that it corrects, so the strength of the absorption near the edge is uncertain. Where that absorption is strong, the index is uncertain too, even at long wavelengths. In a magnet one shift for all transitions is crude, and those within an ion's own shell, which colour many such crystals, are missing. Its magnetic order, with its orbitals, has less symmetry than the given structure, and so adds to any difference between polarisations. Domains, or warmth, would average that part out. If p, d or f levels of At form a band edge, spin–orbit coupling mixes them, which can brighten a weak or forbidden transition, though not one that parity forbids, and can shrink the spread between polarisations.", "The remaining notes are on the crystal's structure and ground state.", "The ground state's band edges weren't searched for again with spin–orbit coupling, so its gap with that may be too wide."]}, "run_times": {"this_property": ["HSE06 single point with band energies (40 atoms, 16 k-points, bands at 1 k-point, spin-polarised): 83 s on 32 vCPUs (Intel Xeon).", "r²SCAN+U single point with independent-particle optics, 2 runs (40 atoms, 90 k-points, spin-polarised): 3.9 min (1 k-point for the optics, 70 empty bands) and 2.6 h (127 empty bands, k·p interpolation between the k-points) on 16 vCPUs (Intel Xeon).", "Together these used 44 vCPU-hours."]}}